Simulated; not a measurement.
{"formula": "Sr5Si2As", "space_group": "I4/mcm", "property": "electric field gradients and quadrupole couplings", "method": {"name": "r²SCAN", "program": "dft", "known_error": "In our tests on 74 crystals, none a known magnet or with a U, 83 quadrupole couplings lay typically 10% from the measured ones, but small ones can be far off, and in four salts with nearly degenerate d orbitals Fe's Mössbauer splittings were mostly 1.6 to 3 times too large."}, "notes": ["The gradients are for atoms at rest. Vzz is the tensor's principal value of largest size. A coupling is the size of eQVzz/h, for the isotope's tabulated quadrupole moment Q (Stone, IAEA, INDC(NDS)-0833, 2021). A site's number counts its element's sites in the structure's order.", "The gradients are those of the magnetic state, whose order, uneven filling of the orbitals or slight distortion can give a site a gradient or an asymmetry that the structure's symmetry forbids. Where it makes a site's atoms differ, the largest is given. An NQR line leaves out the hyperfine field of that order, which would split it."], "caution": "Some of these results are doubtful; see the notes after them.", "values": {"sites": {"Sr1": {"Vzz_1e21_V_per_m2": 11.8, "asymmetry": 0.0, "isotope": "87Sr", "quadrupole_coupling_size_MHz": 87.1, "highest_NQR_line_MHz": 14.5}, "Sr2": {"Vzz_1e21_V_per_m2": 2.01, "asymmetry": 0.36, "isotope": "87Sr", "quadrupole_coupling_size_MHz": 14.8, "highest_NQR_line_MHz": 2.44}, "Si": {"Vzz_1e21_V_per_m2": 3.78, "asymmetry": 0.31}, "As": {"Vzz_1e21_V_per_m2": 3.36, "asymmetry": 0.0, "Vzz_axis": "along c (towards a neighbouring Sr)", "isotope": "75As", "quadrupole_coupling_size_MHz": 25.2, "highest_NQR_line_MHz": 12.6}}}, "structure": {"cell": {"a": 8.127, "c": 15.306}, "sites": [["Sr", "4c", 0, 0, 0], ["Sr", "16l", 0.1745, 0.6745, 0.1433], ["Si", "8h", 0.3908, 0.8908, 0], ["As", "4a", 0, 0, 0.25]], "relaxed_in": "r²SCAN", "starting_structure": "a calculated one from the Alexandria database"}, "ground_state": {"method": "r²SCAN", "program": "dft", "energy_above_hull_meV_per_atom": 10, "magnetic_order": "ferromagnetic", "kind_of_order_is_decided_in_this_method": false}, "notes_on_the_results": {"notes": ["By Löwdin's projections, As's p orbital along the axis of Vzz holds 1.32 electrons, and the two across it 1.36 each on average. These counts move charge from anions to cations, so they compare only between sites with like neighbours, and to about 0.03 electron. In our tests an imbalance of under 0.2 electron followed the gradient poorly.", "At Sr1, Sr2 and Si, a coarser mesh of k-points may change the gradient by up to a quarter, or by 0.04 × 10²¹ V/m² where it is small.", "The remaining notes are on the crystal's structure and ground state.", "The magnetic order is undecided, since a rougher run with opposed spins, which are slight within the atomic spheres, ended near or below parallel spins and wasn't followed up. DFT often gives a metal weak moments that the real one lacks, so this one's may not be real."]}, "run_times": {"this_property": ["r²SCAN single point with electric field gradients, 2 runs (16 atoms, spin-polarised): 33 s (200 k-points) and 69 s (432 k-points) on 16 vCPUs (AMD EPYC).", "r²SCAN single point (16 atoms, 200 k-points, spin-polarised): 52 s on 16 vCPUs (AMD EPYC).", "Together these used 41 vCPU-minutes."]}}